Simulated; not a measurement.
{"step": "CH2OH* → HCHO* + H*", "face": "Mo₃Si(110)", "about": "Part of a network of reactions for the thermal atomic layer deposition of Mo3Si on itself. The slab was cut from the crystal at rev-vdW-DF2's lattice (a = 4.891 Å), and is 6.7 Å thick, with its lowest 44% of atoms held and Si outermost. In rev-vdW-DF2 it had the lowest surface energy of 15 endings of 5 low-index faces that aren't polar, each in its smallest cell, at chemical potentials midway between those of the film's equilibria with its two neighbouring solids. In rev-vdW-DF2's tests of this slab with Cl, CO and an adatom, a finer k-mesh than the energies' moved an energy of adsorption by up to 0.008 eV (0.5%), a wider cell (where the site was the same) by 0.005 eV (0.3%), and more held layers by 0.05 eV (3.1%), where the percentages are of those energies' mean size.", "method": "Plane-wave PAW DFT in our DFT code. rev-vdW-DF2 made the structures and vibrations, from starts that learned potentials proposed, and r²SCAN+rVV10, optB88-vdW and RPBE are single points on those structures. optB88-vdW is close kin to rev-vdW-DF2, so their agreement shows little, and RPBE has no dispersion, so it binds large fragments too weakly. A star marks what is adsorbed. Each fragment is alone in its cell on a clean face, where a film that grows is crowded and rough. Energies are electronic, with no zero-point energy unless they say so. The slab is Mo48Si24, with its lowest 32 atoms held, in a cell of 1.35 nm² by 22.5 Å, with a dipole correction. Its k-mesh is 2×2 shifted for structures and 3×3 shifted for energies, which are extrapolated from a Gaussian smearing of 0.2 eV. Each energy had a search for lower electronic states. rev-vdW-DF2's also tested for a magnet, and the other methods have spin only where it found one. Wavenumbers are with the slab held still, so by the reduced mass the stretch of a bond to one of its atoms is too low, by up to about half where that atom is much the lighter. Reactants and products are each at their lowest found, and apart, from runs that aren't among those timed here. Atoms count as bonded within 1.22 times the sum of their covalent radii plus 0.1 Å, and hollows of different stacking aren't told apart.", "search": "The learned potential PET-MAD began 18 scans and 40 guesses with the bonds half made, and refined the lowest, which it also tried at 24 other places. Another learned potential climbed from 32 copies of the lowest tops. DFT tried 3 of the lowest paths, and a lower one may exist. Moves between sites and conformers are taken to be faster than the step. One calculator jumped between all these structures, which is the likely cause of any warning on its trajectory's energy.", "known_errors": ["Against 15 barriers of small molecules on Ru, Rh, Ir and NiAl, derived from measurements (three are those of functionals that match molecular beams, one of them RPBE), the mean absolute error was 0.41 eV (46% of the mean size) in rev-vdW-DF2, 0.50 (55%) in r²SCAN+rVV10, 0.35 (39%) in optB88-vdW and 0.16 (18%) in RPBE. On average rev-vdW-DF2 put the 7 from the gas 0.56 eV (77%) too low, the 5 splittings on the surface 0.29 eV (31%) too low and the 3 recombinations 0.28 eV (22%) too high. In rev-vdW-DF2, 29 differences between them of over 0.2 eV (0.87 on average) were 58% off, and 86% had the right sign. So rev-vdW-DF2 missed our pass mark (0.2 eV and 25%, with differences under 50% off and 85% right in sign). RPBE met it. Trends between faces are barely tested. No measured case had a halogen, a precursor or a large ligand, or was on Mo or a silicide.", "A random 162 steps were searched again on PET-MAD alone, about three times as hard and from another seed. In rev-vdW-DF2 its top was over 0.1 eV lower (about 14% of a typical barrier) in 24, and that much higher in 11. Only 10 of the lower ones were converged saddles that lead to the products, and those were at most 0.5 eV lower.", "As a test of the program alone, VASP made r²SCAN+rVV10 single points on the same structures for 1099 steps of smaller fragments without spin. Its barriers differed from our DFT code's by a mean 0.004 eV (0.6% of their mean size), and by at most 0.03."], "outcome": "The top is a saddle that was converged on DFT's forces, with a negative curvature along its mode. DFT relaxations from its two sides gave the structures before and after it. Those could stop at 0.05 eV/Å, so either may be a shelf and no true minimum.", "top_above_the_reactants_eV": {"rev-vdW-DF2": 0.78, "r²SCAN+rVV10": 0.9, "optB88-vdW": 0.81, "RPBE": 0.85, "range": "0.12 eV, 14% of their mean size (0.12 eV without RPBE)"}, "reaction_energy_eV": {"rev-vdW-DF2": 0.08, "r²SCAN+rVV10": 0.17, "optB88-vdW": 0.1, "RPBE": 0.18, "range": "0.10 eV, 75% of their mean size (0.09 eV without RPBE)", "signs": "agree"}, "rates": {"about": "By transition-state theory, at kT/h over the highest in free energy of the top and the two sides, with no tunnelling, diffusion or count of equivalent paths. Where two fragments meet, a constant is per site, and is to be multiplied by both coverages. The adsorbate's atoms vibrate harmonically on a rigid slab, with imaginary modes and those under 50 cm⁻¹ raised to that, which understates the entropy of what is loosely bound.", "°C": [200, 300, 400], "forward": {"rev-vdW-DF2_zero_point_change_to_the_top_eV": -0.22, "rev-vdW-DF2_prefactor_over_the_top_at_300_°C_per_s": "3.8e+12", "log10_rate_constant_per_s": {"rev-vdW-DF2": [6.5, 7.6, 8.4], "r²SCAN+rVV10": [5.2, 6.6, 7.5], "optB88-vdW": [6.2, 7.4, 8.2], "RPBE": [5.8, 7.0, 7.9], "range": [1.3, 1.0, 0.9], "range_without_RPBE": [1.3, 1.0, 0.9]}}, "backward": {"rev-vdW-DF2_zero_point_change_to_the_top_eV": -0.08, "rev-vdW-DF2_prefactor_over_the_top_at_300_°C_per_s": "8.8e+12", "log10_rate_constant_per_s": {"rev-vdW-DF2": [6.4, 7.6, 8.4], "r²SCAN+rVV10": [5.9, 7.2, 8.1], "optB88-vdW": [6.2, 7.5, 8.3], "RPBE": [6.6, 7.8, 8.6], "range": [0.7, 0.6, 0.5], "range_without_RPBE": [0.5, 0.4, 0.3]}}}, "in_rev-vdW-DF2": {"apart": {"CH2OH*": "C to 1 Si; O to 1 Mo", "HCHO*": "C to 1 Si; O to 1 Mo", "H*": "H to 3 Mo"}, "along_the_path": {"before": {"eV_against_the_top_on_the_structures_mesh": -0.78, "parting_O4–H5_Å": 0.98, "bonded": "C to 1 Si; O to 1 Mo"}, "top": {"eV_against_the_top_on_the_structures_mesh": 0.0, "parting_O4–H5_Å": 1.44, "bonded": "C to 1 Si; O to 1 Mo"}, "after": {"eV_against_the_top_on_the_structures_mesh": -0.8, "parting_O4–H5_Å": 2.79, "bonded": "C to 1 Si; O to 1 Mo; H to 1 Mo and 1 Si"}}, "at_the_top": {"bonds_to_the_slab_Å": {"C1–Si(s)": [1.95], "O4–Mo(s)": [2.14]}, "own_bonds_Å": {"C1–H2": 1.1, "C1–H3": 1.1, "C1–O4": 1.43}, "bader_charge_e": -1.07, "bader_charges_e": {"C1": -0.13, "H2": 0.03, "H3": 0.03, "O4": -1.0, "H5": 0.01}, "work_function_eV": {"clean": 4.7, "with_it": 4.68}, "d_band_centre_of_the_bonded_atoms_when_clean_eV": -0.28, "largest_move_of_a_slab_atom_Å": 0.19, "wavenumbers_cm-1": "1270i 151 199 211 384 526 626 722 926 941 1143 1177 1394 2904 2968", "structure_Å": "C1 0.00 0.00 1.79; H2 0.84 0.65 2.09; H3 -0.76 -0.03 2.60; O4 0.49 -1.31 1.53; H5 -0.60 -2.03 0.92; Si(s) -0.70 0.61 0.08; Mo(s) 0.99 -1.46 -0.54"}}, "run_times": ["a search for a fragment's poses with the learned potential PET-MAD (77 atoms): 190 s on 16 vCPUs (AMD EPYC).", "a search for a step's saddles with the learned potential PET-MAD (77 atoms): 1,532 s on 16 vCPUs (AMD EPYC).", "rev-vdW-DF2 search for a saddle and its ends in our DFT code, with the learned potential PET-MAD choosing the steps (77 atoms): 1,083 s on 16 vCPUs (AMD EPYC).", "rev-vdW-DF2 relaxation of a slab in our DFT code (72 atoms): 31 s on 16 vCPUs (AMD EPYC).", "rev-vdW-DF2 single point on a slab in our DFT code, with a search for lower electronic states, 3 runs (72 to 77 atoms): 19 to 397 s each on 16 vCPUs (AMD EPYC).", "r²SCAN+rVV10 single point on a slab in our DFT code, with a search for lower electronic states, 2 runs (72 to 77 atoms): 95 to 229 s each on 16 vCPUs (AMD EPYC).", "optB88-vdW single point on a slab in our DFT code, with a search for lower electronic states, 2 runs (72 to 77 atoms): 30 to 108 s each on 16 vCPUs (AMD EPYC).", "RPBE single point on a slab in our DFT code, with a search for lower electronic states, 2 runs (72 to 77 atoms): 39 to 69 s each on 16 vCPUs (AMD EPYC).", "searches for saddles and their ends with a learned potential, and not DFT (77 atoms): 20 s on one shared H100.", "rev-vdW-DF2 force constants of an adsorbate by finite differences in our DFT code (77 atoms): 654 s on 16 vCPUs (AMD EPYC)."]}